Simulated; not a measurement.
{"formula": "LaMoN3", "space_group": "Ama2", "property": "phonon spectrum", "method": {"name": "harmonic phonons by finite displacements in r²SCAN", "program": "Our DFT code for the forces and phonopy 4.13 for the interpolation, with our own scripts for the force constants and sums", "known_error": "In our tests of r²SCAN, 11 of 136 crystals with a measured structure had an imaginary mode, and in 7 crystals whose lowest mode was at 20i to 73i cm⁻¹, VASP's lay within 9 cm⁻¹ of it."}, "notes": ["The LO–TO splitting is from Born charges and ε∞ found by perturbation theory in our DFT code with r²SCAN.", "The optical frequencies at Γ are without the shift of the longitudinal modes.", "The zone's boundary is listed only where a wave doubles the cell.", "The dispersion's lines are in the reciprocal axes of the conventional cell, and run from Γ up to the wave that doubles the primitive cell. A point with * is interpolated, which is least sure for the lowest branches, and can make a real mode imaginary. At ζ = 0 the longitudinal modes have their shift for that direction. On a superlattice under 10 Å across, a low mode with * can be off by half or more, as one was in our test of HfVGe. Here the interpolation may well make the lowest modes too soft.", "A negative frequency is an imaginary one.", "Wavevectors q are in the reciprocal axes of the conventional cell. After ≡ comes the shortest equivalent one.", "The remaining notes are on the crystal's structure and ground state.", "The gap in r²SCAN is typically 20 to 30% too narrow, by our tests."], "caution": "Some of these results are doubtful; see the notes after them.", "values": {"has_imaginary_modes": true, "most_imaginary_frequency_cm-1": -18, "most_imaginary_at": "q = (2/5, 0, 0)", "highest_frequency_cm-1": 956, "optical_frequencies_at_gamma_cm-1": [35, 61, 75, 105, 124, 125, 141, 150, 176, 236, 283, 284, 294, 362, 384, 390, 410, 465, 476, 485, 563, 568, 670, 715, 746, 879, 927], "highest_longitudinal_frequency_at_gamma_cm-1": 956, "frequencies_at_zone_boundary_cm-1": {"q = (1/2, 0, 0)": [16, 16, 98, 98, 137, 137, 181, 181, 185, 185, 211, 211, 268, 268, 295, 295, 375, 375, 408, 408, 475, 475, 574, 574, 666, 666, 743, 743, 893, 893], "q = (0, 0, 1) ≡ (0, 1, 0)": [23, 55, 58, 72, 80, 105, 109, 115, 123, 124, 149, 196, 224, 289, 292, 294, 350, 372, 391, 423, 451, 481, 513, 579, 635, 670, 706, 766, 921, 929], "q = (0, 1/2, 1/2)": [32, 65, 79, 81, 82, 103, 107, 120, 131, 151, 174, 178, 242, 293, 305, 306, 351, 357, 401, 416, 435, 454, 486, 546, 575, 671, 800, 825, 888, 946], "q = (1/2, 1/2, 1/2)": [37, 42, 95, 104, 122, 125, 158, 161, 190, 190, 215, 220, 272, 277, 297, 302, 358, 359, 414, 430, 466, 485, 554, 557, 665, 671, 761, 763, 895, 895], "q = (1/2, 0, 1) ≡ (1/2, 1, 0)": [44, 44, 94, 94, 127, 127, 180, 180, 190, 190, 211, 211, 270, 270, 303, 303, 389, 389, 407, 407, 446, 446, 562, 562, 682, 682, 742, 742, 894, 894]}, "dispersion_cm-1": {"(ζ, 0, 0)": {"ζ = 0": [0, 0, 0, 35, 61, 75, 123, 124, 125, 141, 150, 176, 236, 283, 294, 362, 384, 384, 410, 465, 466, 485, 563, 568, 666, 670, 715, 746, 879, 927], "ζ = 1/4*": [16, 43, 70, 85, 120, 128, 136, 157, 158, 165, 185, 202, 227, 281, 290, 328, 384, 397, 400, 420, 481, 482, 559, 576, 667, 670, 725, 750, 882, 915], "ζ = 3/8*": [-14, 37, 86, 104, 126, 142, 155, 174, 181, 191, 206, 207, 242, 284, 293, 299, 382, 383, 398, 416, 477, 478, 566, 577, 665, 669, 734, 749, 886, 904], "ζ = 1/2": [16, 16, 98, 98, 137, 137, 181, 181, 185, 185, 211, 211, 268, 268, 295, 295, 375, 375, 408, 408, 475, 475, 574, 574, 666, 666, 743, 743, 893, 893]}, "(0, ζ, 0)": {"ζ = 0": [0, 0, 0, 50, 61, 75, 105, 124, 125, 141, 176, 186, 245, 283, 284, 295, 362, 384, 390, 410, 465, 476, 513, 568, 635, 670, 715, 759, 923, 927], "ζ = 1/2*": [20, 39, 49, 64, 73, 74, 105, 124, 124, 137, 158, 194, 235, 283, 287, 297, 357, 377, 388, 419, 458, 479, 513, 574, 635, 670, 711, 763, 922, 928], "ζ = 1": [23, 55, 58, 72, 80, 105, 109, 115, 123, 124, 149, 196, 224, 289, 292, 294, 350, 372, 391, 423, 451, 481, 513, 579, 635, 670, 706, 766, 921, 929]}, "(0, 0, ζ)": {"ζ = 0": [0, 0, 0, 35, 62, 75, 105, 124, 141, 150, 156, 202, 236, 284, 292, 294, 362, 388, 390, 410, 471, 476, 485, 563, 571, 670, 746, 831, 879, 956], "ζ = 1/2*": [47, 57, 72, 79, 82, 103, 107, 112, 146, 156, 167, 179, 242, 296, 301, 305, 354, 355, 401, 417, 438, 452, 486, 548, 574, 671, 799, 826, 888, 945], "ζ = 1": [23, 55, 58, 72, 80, 105, 109, 115, 123, 124, 149, 196, 224, 289, 292, 294, 350, 372, 391, 423, 451, 481, 513, 579, 635, 670, 706, 766, 921, 929]}}, "density_of_states": {"bin_width_cm-1": 50, "percent_of_modes": [5, 10, 12, 11, 6, 8, 3, 8, 7, 6, 2, 5, 1, 4, 1, 5, 1, 3, 3, 0], "percent_imaginary": "<0.1"}, "mean_frequency_cm-1": null, "zero_point_energy_meV_per_atom": null, "vibrational_entropy_J_per_K_mol_atoms": null, "isochoric_heat_capacity_J_per_K_mol_atoms": null}, "structure": {"cell": {"a": 3.956, "b": 14.318, "c": 5.746}, "sites": [["La", "4b", 0.25, 0.1731, 0], ["Mo", "4b", 0.25, 0.4128, 0.0511], ["N", "4b", 0.25, 0.0564, 0.6167], ["N", "4b", 0.25, 0.3134, 0.251], ["N", "4b", 0.25, 0.3618, 0.7684]], "relaxed_in": "r²SCAN", "starting_structure": "a calculated one from the Materials Project"}, "ground_state": {"method": "r²SCAN", "program": "our DFT code", "energy_above_hull_meV_per_atom": 18, "magnetic_order": "none"}, "notes_on_the_results": {"notes": ["The force constants are from frozen waves at 6 distinct wavevectors, on a superlattice that is at least 7 Å across. One more wave was calculated, where the interpolation was imaginary.", "There are imaginary modes at 1 of the 7 wavevectors that were calculated. The lowest calculated mode is 18i cm⁻¹ at q = (2/5, 0, 0). It has 78% of its kinetic energy on La and 17% on N. N moves furthest. So the crystal would probably distort at 0 K, unless zero-point motion prevents it. Heat can make such a structure stable, which harmonic phonons can't show.", "The sums over the modes don't count as values, since they need every mode to be real. With every imaginary mode taken as a real one of the same size, the sums over the zone give a mean frequency of 362 cm⁻¹, a zero-point energy of 67.3 meV per atom, and at 298 K an entropy of 22.5 and a heat capacity of 18.8 J/(K·mol of atoms). The lowest gap in the spectrum runs from 834 to 879 cm⁻¹.", "The remaining notes are on the crystal's structure and ground state.", "The crystal lies 18 meV per atom above another structure of this formula, one from the Materials Project in space group C2/c."]}, "run_times": {"this_property": ["Our DFT code, r²SCAN single point, 22 runs (10 atoms): from 15 s (200 k-points) to 70 s (192 k-points) on 4 vCPUs (Intel Xeon), summing to 19 min.", "Our DFT code, r²SCAN single point, 69 runs: from 8 s (20 atoms, 96 k-points) to 89 s (50 atoms, 40 k-points) on 16 vCPUs, summing to 34 min.", "Our DFT code, r²SCAN DFPT permittivity and Born charges with their ground state (10 atoms, 168 k-points, further k-points of its own for the field's response): 33 s on 16 vCPUs (Intel Xeon).", "phonopy, phonon spectrum and thermal properties from given force constants (10 atoms): 2 s on 4 vCPUs (AMD EPYC).", "phonopy, phonon density of states from given force constants (10 atoms): 2 s on 4 vCPUs (AMD EPYC).", "phonopy, phonon dispersion from given force constants (10 atoms): 1 s on 4 vCPUs (AMD EPYC).", "Together these used 11 vCPU-hours."]}}